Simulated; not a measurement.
{"formula": "LiGaO2", "space_group": "Pna2_1", "property": "relaxed structure and ground state", "method": {"name": "PBEsol", "program": "dft", "in_general": "The crystal is relaxed with density functional theory in a plane-wave PAW code, using PBEsol, a GGA functional, with spin. DFT starts from a learned potential's guess (PET-MAD or PET-OMat) where that lies near the starting structure, and from the starting structure too where the guess goes far. A few collinear magnetic orders are tried wherever a moment survives, and the relaxation keeps the starting symmetry unless such an order lowers it. All this is at 0 K, for perfectly ordered crystals, without zero-point energy, spin–orbit coupling, a Hubbard U or long-range dispersion forces."}, "structure": {"cell": {"a": 5.398, "b": 6.365, "c": 5.014}, "sites": [["Li", "4a", 0.082, 0.1243, 0], ["Ga", "4a", 0.0823, 0.6262, -0.0041], ["O", "4a", 0.0701, 0.6139, 0.6253], ["O", "4a", 0.0909, 0.1368, 0.606]], "relaxed_in": "PBEsol", "starting_structure": "a measured one from the Crystallography Open Database", "before_relaxation": {"space_group": "Pna2_1", "cell": {"a": 5.395, "b": 6.367, "c": 5.005}, "sites": [["Li", "4a", 0.082, 0.128, 0], ["Ga", "4a", 0.0823, 0.6263, 0.01], ["O", "4a", 0.0682, 0.6117, 0.6405], ["O", "4a", 0.0931, 0.1376, 0.6163]]}}, "values": {"volume_Å3_per_atom": 10.77, "density_g_per_cm3": 4.19, "formation_energy_eV_per_atom": -2.071, "band_gap_eV": 3.27, "least_direct_gap_eV": 3.27, "magnetic_order": "none"}, "measured": ["Measured at an unlisted temperature: a = 5.395 Å, b = 6.367 Å and c = 5.005 Å (Inorganic Materials (USSR) 37, 281, 2001; COD 1526802). The relaxed volume is 0.2% larger. In the measured cell, the relaxed fractional coordinates put every atom within 0.06 Å of its measured place."], "notes_on_the_results": {"notes": ["Relaxed LiGaO₂: space group Pna2_1, 16 atoms in the primitive cell, 10.77 Å³ per atom, 4.19 g/cm³", "Neighbours: Li has 4 O (1 at 1.96 and 3 at 1.98 Å) [LiO₄ tetrahedron, angles 107 to 115°]. Ga has 4 O (2 at 1.85 and 2 at 1.86 Å) [GaO₄ tetrahedron]. O1 has 2 Ga at 1.85 and 1.86 Å and 2 Li at 1.96 and 1.98 Å. O2 has 2 Ga at 1.85 and 1.86 Å and 2 Li at 1.98 Å. The shortest Li–Ga distance is 3.08 Å, Li–Li 3.09 Å and Ga–Ga 3.11 Å.", "Formation energy: −2.071 eV per atom, from bcc Li (space group Im-3m), α-Ga (space group Cmce) and O₂ molecules.", "Magnetism: no moments survive from a start with parallel spins.", "Band gap (PBEsol): 3.27 eV, direct, at Γ."]}, "run_times": {"this_calculation": ["PBEsol single point, 2 runs (16 atoms): 10 s (54 k-points, spin-polarised) and 18 s (240 k-points) on 4 vCPUs (AMD EPYC).", "PBEsol relaxation (16 atoms, 54 k-points, 5 steps): 16 s on 4 vCPUs (AMD EPYC).", "PBEsol single point with band energies, 2 runs (16 atoms, 54 k-points): 4 s (bands at 4 k-points) and 29 s (bands at 93 k-points) on 4 vCPUs (AMD EPYC).", "Together these used 5.1 vCPU-minutes."]}}